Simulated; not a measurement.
{"formula": "La4Co2Sn", "space_group": "Cc", "property": "magnetic ground state among collinear orders", "method": {"name": "r²SCAN", "program": "dft", "known_error": "On metals of V to Ni other than oxides and halides in our tests, it told rightly whether a magnet has a net moment or is an antiferromagnet in 82 of 96, made strong magnets' net moments 14% too large on average, and gave moments to 13 of 22 that have no magnetic order. Its competing phases and elements may have used any of our builds. Put on one zero, their energies agreed within 0.13 meV per atom in nine of ten, but about one magnetic run in fifty ended in another state."}, "notes": ["The values leave out spin–orbit coupling.", "r²SCAN puts the magnetic metals Cr, Fe and Co too low in energy beside many of their compounds, so one that has been made can seem unstable, most of all where that element is among its competing phases."], "caution": "Some of these results are doubtful; see the notes after them.", "structure": {"cell": {"a": 8.396, "b": 16.09, "c": 7.063, "beta": 127.2}, "sites": [["La", "4a", 0, 0.0239, 0], ["La", "4a", -0.0047, 0.4146, 0.6047], ["La", "4a", 0.3109, 0.2839, 0.2212], ["La", "4a", 0.4824, 0.2917, 0.8721], ["Co", "4a", 0.1119, 0.1725, 0.7812], ["Co", "4a", 0.244, 0.408, 0.4811], ["Sn", "4a", 0.3995, 0.1095, 0.5524]], "relaxed_in": "r²SCAN", "starting_structure": "a calculated one from the Alexandria database"}, "values": {"magnetic_order": "none", "kind_of_order_is_decided_in_this_method": true, "net_moment_μB_per_formula_unit": 0.0}, "ground_state": {"method": "r²SCAN", "program": "dft", "energy_above_hull_meV_per_atom": 147}, "notes_on_the_results": {"notes": ["The crystal's relaxation moved far from the starting structure.", "No lower state came from starting with parallel or opposed spins."]}}